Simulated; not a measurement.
{"formula": "BaAuSbTe3", "space_group": "P2_1/m", "property": "orbital make-up of the electronic states", "method": {"name": "r²SCAN+rVV10, with Löwdin's projections of the states", "program": "our DFT code", "known_error": "In our tests on 61 crystals, our DFT code and VASP agreed within 0.05 eV on a centre and 1 point on a share nine times in ten, but another choice of orbitals often changes a share by 10 to 60% of itself, and typically moves a centre by 0.1 eV, or by 0.3 for an early metal's d and 0.7 for a metal's p."}, "notes": ["Our DFT code projects the states on free atoms' orbitals, made orthogonal by Löwdin's method, and our own script averages over energy, so counts and shares are approximate.", "A shell's centre is the mean energy of the middle 80% of its filled states, over all its element's atoms, and its marks are the means around their 10% and 90% points. Its count includes its share of the bonds, so a formally empty shell has one too.", "Energies are from the valence-band top, and states are counted down to −12 eV, or −17 for Ba 5p, Sb 5s, Sb 5p, Te 5s and Te 5p. A shell may have gaps between its marks, so its centre is a mean and needn't be a level. Weight in a distant band can pull a mark far out, and the centre too.", "The shares of the highest filled and the lowest empty state are means over any states that are degenerate with them. Those within 0.3 eV can differ, since a flatter band nearby can outweigh that state.", "The rest of the states lies in shells that aren't named, such as most elements' outer s, or in no orbital, as between the atoms. Most metals' empty p shells aren't projected on, so their neighbours' counts and shares take in part of that weight.", "The empty d shell of Ba is projected on for the shares, and not for the counts.", "The d shell of Ba is wide enough to take in part of the neighbours' states, so its weight in the filled states can be too high.", "The remaining notes are on the crystal's structure and ground state.", "The ground state's two gaps alone don't show whether spin–orbit coupling has inverted the bands.", "Without spin–orbit coupling, a narrow gap in r²SCAN+rVV10 of a compound of Sb, Te, Hg or Tl can be too wide as well as too narrow.", "With spin–orbit coupling a gap in r²SCAN+rVV10 is usually too narrow, unless the bands are inverted, so it needn't be nearer the real one than the gap without."], "structure": {"cell": {"a": 9.136, "b": 4.484, "c": 9.882, "beta": 102.77}, "sites": [["Ba", "2e", 0.177, 0.25, 0.2611], ["Au", "2e", 0.0686, 0.25, 0.5811], ["Sb", "2e", 0.6643, 0.25, 0.1428], ["Te", "2e", 0.114, 0.25, 0.8793], ["Te", "2e", 0.5605, 0.25, 0.8323], ["Te", "2e", 0.7489, 0.25, 0.4644]], "relaxed_in": "r²SCAN+rVV10", "starting_structure": "a calculated one from the Alexandria database"}, "values": {"filled_shells": {"Ba 5p": {"electrons_per_atom": 6.0, "centre_eV": -13.82, "lower_mark_eV": -14.0, "upper_mark_eV": -13.1}, "Au 5d": {"electrons_per_atom": 9.8, "centre_eV": -4.06, "lower_mark_eV": -5.3, "upper_mark_eV": -2.0}, "Sb 5s": {"electrons_per_atom": 2.0, "centre_eV": -9.01, "lower_mark_eV": -12.5, "upper_mark_eV": -1.6}, "Sb 5p": {"electrons_per_atom": 2.6, "centre_eV": null, "lower_mark_eV": null, "upper_mark_eV": -2.4}, "Te 5s": {"electrons_per_atom": 1.9, "centre_eV": -11.26, "lower_mark_eV": -12.6, "upper_mark_eV": -7.8}, "Te 5p": {"electrons_per_atom": 4.7, "centre_eV": -2.69, "lower_mark_eV": -5.4, "upper_mark_eV": -0.9}}, "shares_within_0.3_eV_of_the_valence_band_top_percent": {"Te 5p": 69, "Au 5d": 20, "Ba 5d": 7, "Sb 5s": 1, "the rest": 2}, "shares_within_0.3_eV_of_the_conduction_band_bottom_percent": {"Sb 5p": 53, "Te 5p": 23, "Te 5s": 9, "Ba 5d": 6, "Au 5d": 1, "the rest": 8}, "shares_of_the_highest_filled_state_percent": {"Te 5p": 71, "Au 5d": 20, "Ba 5d": 8, "the rest": 1}, "shares_of_the_lowest_empty_state_percent": {"Sb 5p": 58, "Te 5p": 16, "Te 5s": 13, "Ba 5d": 2, "Au 5d": 1, "the rest": 9}}, "ground_state": {"method": "r²SCAN+rVV10", "program": "our DFT code", "energy_above_hull_meV_per_atom": 65, "magnetic_order": "none"}, "notes_on_the_results": {"notes": ["Part of Sb 5p lies far down, among the s bands, which pull its lower mark down to −9.9 eV, and can pull its centre too, which comes out at −4.44 eV, so neither is given as a value.", "The highest energy at which Ba 5p holds most of the states is −13.63 eV, and the next band begins 0.45 eV above that.", "These states are calculated without spin–orbit coupling, which would split Au 5d, Ba 5p, Sb 5p and Te 5p, and could mix or swap the make-up of the band edges."]}, "run_times": {"this_property": ["Our DFT code, r²SCAN+rVV10 single point with density of states, 2 runs (12 atoms, 84 k-points, 546-point k-mesh for the density of states): 54 to 57 s each on 16 vCPUs (AMD EPYC).", "Of these, the runs added for the analysis of the shells (methods run: r²SCAN+rVV10) used 15 vCPU-minutes.", "Of these, the runs added for the analysis of the band edges (methods run: r²SCAN+rVV10) used 14 vCPU-minutes.", "A calculation may also rest on runs that weren't added for it."]}}